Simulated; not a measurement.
{"step": "CH2CC* → CH2* + C2*", "face": "NiAl(100)", "about": "Part of a network of reactions for the thermal atomic layer deposition of NiAl on itself. The slab was cut from the crystal at rev-vdW-DF2's lattice (a = 2.881 Å), and is 8.6 Å thick, with its lowest 57% of atoms held and Al outermost. In rev-vdW-DF2 its surface energy is 26% above that of the lowest face that was tried, (110), at chemical potentials midway between those of the film's equilibria with its two neighbouring solids. In rev-vdW-DF2's tests of this slab with Cl, CO and an adatom, a finer k-mesh than the energies' moved an energy of adsorption by up to 0.02 eV (1.4%), a wider cell (where the site was the same) by 0.007 eV (0.4%), and more held layers by 0.03 eV (1.9%), where the percentages are of those energies' mean size.", "method": "Plane-wave PAW DFT in our DFT code. rev-vdW-DF2 made the structures and vibrations, from starts that learned potentials proposed, and r²SCAN+rVV10, optB88-vdW and RPBE are single points on those structures. optB88-vdW is close kin to rev-vdW-DF2, so their agreement shows little, and RPBE has no dispersion, so it binds large fragments too weakly. A star marks what is adsorbed. Each fragment is alone in its cell on a clean face, where a film that grows is crowded and rough. Energies are electronic, with no zero-point energy unless they say so. The slab is Al48Ni36, with its lowest 48 atoms held, in a cell of 1.00 nm² by 25 Å, with a dipole correction. Its k-mesh is 2×2 shifted for structures and 3×3 shifted for energies, which are extrapolated from a Gaussian smearing of 0.2 eV. Each energy had a search for lower electronic states. rev-vdW-DF2's also tested for a magnet, and the other methods have spin only where it found one. Wavenumbers are with the slab held still, so by the reduced mass the stretch of a bond to one of its atoms is too low, by up to about half where that atom is much the lighter. Reactants and products are each at their lowest found, and apart, from runs that aren't among those timed here. Atoms count as bonded within 1.22 times the sum of their covalent radii plus 0.1 Å, and hollows of different stacking aren't told apart.", "search": "The learned potential PET-MAD began 18 scans and 40 guesses with the bonds half made, and refined the lowest, which it also tried at 24 other places. Another learned potential climbed from 32 copies of the lowest tops. DFT tried 2 of the lowest paths, and a lower one may exist. Moves between sites and conformers are taken to be faster than the step. One calculator jumped between all these structures, which is the likely cause of any warning on its trajectory's energy.", "known_errors": ["Against 15 barriers of small molecules on Ru, Rh, Ir and NiAl, derived from measurements (three are those of functionals that match molecular beams, one of them RPBE), the mean absolute error was 0.41 eV (46% of the mean size) in rev-vdW-DF2, 0.50 (55%) in r²SCAN+rVV10, 0.35 (39%) in optB88-vdW and 0.16 (18%) in RPBE. On average rev-vdW-DF2 put the 7 from the gas 0.56 eV (77%) too low, the 5 splittings on the surface 0.29 eV (31%) too low and the 3 recombinations 0.28 eV (22%) too high. In rev-vdW-DF2, 29 differences between them of over 0.2 eV (0.87 on average) were 58% off, and 86% had the right sign. So rev-vdW-DF2 missed our pass mark (0.2 eV and 25%, with differences under 50% off and 85% right in sign). RPBE met it. Trends between faces are barely tested. No measured case had a halogen, a precursor or a large ligand, or was on Mo or a silicide.", "A random 162 steps were searched again on PET-MAD alone, about three times as hard and from another seed. In rev-vdW-DF2 its top was over 0.1 eV lower (about 14% of a typical barrier) in 24, and that much higher in 11. Only 10 of the lower ones were converged saddles that lead to the products, and those were at most 0.5 eV lower.", "As a test of the program alone, VASP made r²SCAN+rVV10 single points on the same structures for 1099 steps of smaller fragments without spin. Its barriers differed from our DFT code's by a mean 0.004 eV (0.6% of their mean size), and by at most 0.03."], "outcome": "The top is a saddle that was converged on DFT's forces, with a negative curvature along its mode. DFT relaxations from its two sides gave the structures before and after it. Those could stop at 0.05 eV/Å, so either may be a shelf and no true minimum.", "top_above_the_reactants_eV": {"rev-vdW-DF2": 1.7, "r²SCAN+rVV10": 1.8, "optB88-vdW": 1.64, "RPBE": 1.64, "range": "0.16 eV, 9% of their mean size (0.16 eV without RPBE)"}, "reaction_energy_eV": {"rev-vdW-DF2": 0.1, "r²SCAN+rVV10": 0.18, "optB88-vdW": -0.01, "RPBE": 0.11, "range": "0.19 eV, of values near zero (0.19 eV without RPBE)", "signs": "too near zero to tell"}, "rates": {"about": "By transition-state theory, at kT/h over the highest in free energy of the top and the two sides, with no tunnelling, diffusion or count of equivalent paths. Where two fragments meet, a constant is per site, and is to be multiplied by both coverages. The adsorbate's atoms vibrate harmonically on a rigid slab, with imaginary modes and those under 50 cm⁻¹ raised to that, which understates the entropy of what is loosely bound.", "°C": [200, 300, 400], "forward": {"rev-vdW-DF2_zero_point_change_to_the_top_eV": -0.1, "rev-vdW-DF2_prefactor_over_the_top_at_300_°C_per_s": "1.4e+13", "log10_rate_constant_per_s": {"rev-vdW-DF2": [-4.0, -0.9, 1.2], "r²SCAN+rVV10": [-5.0, -1.8, 0.5], "optB88-vdW": [-3.4, -0.4, 1.7], "RPBE": [-3.4, -0.4, 1.7], "range": [1.6, 1.4, 1.2], "range_without_RPBE": [1.6, 1.4, 1.2]}}, "backward": {"rev-vdW-DF2_zero_point_change_to_the_top_eV": -0.03, "rev-vdW-DF2_prefactor_over_the_top_at_300_°C_per_s": "1.2e+13", "log10_rate_constant_per_s": {"rev-vdW-DF2": [-3.8, -0.8, 1.3], "r²SCAN+rVV10": [-3.9, -0.9, 1.2], "optB88-vdW": [-4.3, -1.2, 0.9], "RPBE": [-3.1, -0.2, 1.8], "range": [1.2, 1.0, 0.9], "range_without_RPBE": [0.5, 0.4, 0.4]}}}, "in_rev-vdW-DF2": {"apart": {"CH2CC*": "C to 2 Al and 1 Ni; C to 2 Al; C to 1 Al", "CH2*": "C to 2 Al", "C2*": "C to 2 Al and 1 Ni (×2)"}, "along_the_path": {"before": {"eV_against_the_top_on_the_structures_mesh": -1.72, "parting_C2–C3_Å": 1.42, "bonded": "C to 2 Al and 1 Ni; C to 2 Al; C to 1 Al"}, "top": {"eV_against_the_top_on_the_structures_mesh": 0.0, "parting_C2–C3_Å": 2.07, "bonded": "C to 3 Al; C to 2 Al (×2)"}, "after": {"eV_against_the_top_on_the_structures_mesh": -1.04, "parting_C2–C3_Å": 3.52, "bonded": "C to 2 Al (×3)"}}, "at_the_top": {"bonds_to_the_slab_Å": {"C1–Al(s)": [2.0, 2.12, 2.53], "C2–Al(s)": [1.99, 2.22], "C3–Al(s)": [2.03, 2.22]}, "own_bonds_Å": {"C1–C2": 1.35, "C3–H4": 1.1, "C3–H5": 1.1}, "bader_charge_e": -3.07, "bader_charges_e": {"C1": -1.26, "C2": -0.84, "C3": -1.04, "H4": 0.02, "H5": 0.04}, "work_function_eV": {"clean": 4.22, "with_it": 4.25}, "largest_move_of_a_slab_atom_Å": 0.32, "wavenumbers_cm-1": "410i 191 231 346 357 431 473 531 572 801 842 1314 1358 2940 3025", "structure_Å": "C1 0.00 0.00 1.13; C2 1.26 -0.42 1.35; C3 1.83 -2.39 1.67; H4 1.17 -2.89 2.41; H5 2.68 -1.94 2.20; Al(s) -1.63 -0.52 0.09; Al(s) 0.83 -2.07 -0.07; Al(s) 0.00 1.83 0.06; Al(s) 2.57 0.27 0.02; Al(s) 2.99 -3.56 0.18"}}, "run_times": ["a search for a fragment's poses with the learned potential PET-MAD (89 atoms): 398 s on 16 vCPUs (AMD EPYC).", "a search for a step's saddles with the learned potential PET-MAD (89 atoms): 961 s on 16 vCPUs (AMD EPYC).", "rev-vdW-DF2 search for a saddle and its ends in our DFT code, with the learned potential PET-MAD choosing the steps, 2 runs (89 atoms): 359 to 665 s each on 16 vCPUs (AMD EPYC, Intel Xeon).", "rev-vdW-DF2 relaxation of a slab in our DFT code (84 atoms): 53 s on 16 vCPUs (Intel Xeon).", "rev-vdW-DF2 single point on a slab in our DFT code, with a search for lower electronic states, 3 runs (84 to 89 atoms): 25 to 516 s each on 16 vCPUs (AMD EPYC, Intel Xeon).", "r²SCAN+rVV10 single point on a slab in our DFT code, with a search for lower electronic states, 2 runs (84 to 89 atoms): 102 to 214 s each on 16 vCPUs (AMD EPYC, Intel Xeon).", "optB88-vdW single point on a slab in our DFT code, with a search for lower electronic states, 2 runs (84 to 89 atoms): 37 to 69 s each on 16 vCPUs (AMD EPYC, Intel Xeon).", "RPBE single point on a slab in our DFT code, with a search for lower electronic states, 2 runs (84 to 89 atoms): 58 to 59 s each on 16 vCPUs (AMD EPYC, Intel Xeon).", "searches for saddles and their ends with a learned potential, and not DFT (89 atoms): 7 s on one shared H100.", "rev-vdW-DF2 force constants of an adsorbate by finite differences in our DFT code (89 atoms): 325 s on 16 vCPUs (AMD EPYC)."]}